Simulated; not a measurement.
{"formula": "MgO", "crystal": "MgO", "space_group": "Fm-3m", "property": "the lattice thermal conductivity of a pure crystal", "method": {"programs": "VASP 6.6.1 for the forces, phono3py 4.13 for three-phonon scattering and the Boltzmann equation, FourPhonon 1.3 for four-phonon scattering, and our own scripts for the sum over the three lowest branches, isotope scattering (by Tamura's formula), relaxations and force constants", "steps": ["The pure crystal was relaxed in each method, at 0 K and with no thermal expansion. HSE06's was relaxed in r²SCAN with the hybrid's change in the forces and stress added, as found in a supercell of 64 atoms.", "Its harmonic force constants come from moving each atom by ±0.02 Å, in r²SCAN in a supercell of 216 atoms. HSE06's and PBEsol's are those, plus the method's own difference from r²SCAN in 64 atoms. Each supercell has one k-point, away from Γ, and a cutoff of 420 eV. The dipoles' long-range part has VASP's Born charges in PBEsol, and the electronic permittivity in r²SCAN from our DFT code. It's multiplied by 1.01 in HSE06 and 0.92 in PBEsol, as fitted to their distant force constants.", "Its third- and fourth-order constants were fitted to the forces in small, randomly shaken supercells, in r²SCAN and in PBEsol. HSE06 has no fit of its own. It takes r²SCAN's, with the third order multiplied by 0.98, the ratio of the two methods' cubic forces in one shaken supercell.", "The conductivity is the lattice's alone, with three-phonon, four-phonon and natural isotope scattering, and is a mean over directions unless one is named. Relaxation times were summed over a mesh of 29,791 wavevectors, except in the three lowest branches, which our own script summed over 6,000 distinct ones that crowd towards Γ. There the three- and four-phonon rates are interpolated, with the three-phonon ones near Γ calculated on meshes two and four times as fine. For longer waves than were calculated, both are taken to fall as the square of the frequency. What the full solution of the Boltzmann equation adds to the relaxation times' result was taken from a mesh of 9,261 wavevectors, and the tunnelling between branches was added."], "known_error": "Against measurements on 12 pure diamond, zincblende and wurtzite crystals at 300 K, the conductivity is typically off by 6% in r²SCAN, 7% in HSE06 and 8% in PBEsol, and ten are within 20% in every method. CdTe and ZnTe are 22 to 64% too high, though those samples conduct about a quarter less than handbooks give. No oxide, and no other structure, was among them. "}, "results": {"r²SCAN": {"mean_conductivity_W_per_m_K": {"200 K": 81.8, "300 K": 50.4, "400 K": 36.0, "600 K": 22.3}, "at_300_K_W_per_m_K": {"with no isotope scattering": 57.5, "with boundaries that limit free paths to 20 nm": 19.7, "with boundaries that limit free paths to 100 nm": 32.9, "with boundaries that limit free paths to 1000 nm": 44.2}, "below_which_10_50_and_90_percent_of_the_heat_is_carried_by_relaxation_times_at_300_K": {"frequency_THz": [1.5, 6.9, 12], "free_path_nm": [6.2, 33, 810]}, "highest_phonon_THz": 21.5, "the_three_speeds_of_sound_averaged_over_directions_km_per_s": [5.7, 6.4, 9.86]}, "HSE06": {"mean_conductivity_W_per_m_K": {"200 K": 83.3, "300 K": 51.2, "400 K": 36.7, "600 K": 22.6}, "at_300_K_W_per_m_K": {"with no isotope scattering": 58.4, "with boundaries that limit free paths to 20 nm": 19.8, "with boundaries that limit free paths to 100 nm": 33.2, "with boundaries that limit free paths to 1000 nm": 44.8}, "below_which_10_50_and_90_percent_of_the_heat_is_carried_by_relaxation_times_at_300_K": {"frequency_THz": [1.5, 6.8, 12], "free_path_nm": [6.3, 34, 860]}, "highest_phonon_THz": 21.6, "the_three_speeds_of_sound_averaged_over_directions_km_per_s": [5.67, 6.36, 9.89]}, "PBEsol": {"mean_conductivity_W_per_m_K": {"200 K": 81.1, "300 K": 50.5, "400 K": 36.2, "600 K": 22.3}, "at_300_K_W_per_m_K": {"with no isotope scattering": 58.3, "with boundaries that limit free paths to 20 nm": 20.0, "with boundaries that limit free paths to 100 nm": 33.5, "with boundaries that limit free paths to 1000 nm": 44.8}, "below_which_10_50_and_90_percent_of_the_heat_is_carried_by_relaxation_times_at_300_K": {"frequency_THz": [1.6, 6.9, 12], "free_path_nm": [6.5, 30, 740]}, "highest_phonon_THz": 20.7, "the_three_speeds_of_sound_averaged_over_directions_km_per_s": [5.58, 6.19, 9.62]}}, "agreement": "Beside r²SCAN's mean conductivity at 300 K, HSE06's is 1.7% higher and PBEsol's is 0.38% higher. Both take part of their force constants from r²SCAN, so the three aren't independent.", "structure": {"cell_in_Å": {"r²SCAN": {"a": 4.193}, "HSE06": {"a": 4.197}, "PBEsol": {"a": 4.208}}, "sites_in_r²SCAN": [["Mg", "4a", 0.0, 0.0, 0.0], ["O", "4b", 0.5, 0.5, 0.5]], "starting_structure": "a measured one from the Crystallography Open Database"}, "run_times": ["r²SCAN relaxation of the host in VASP (2 atoms): 45 s on 16 vCPUs (AMD EPYC).", "r²SCAN single point of the host's supercell in VASP, 36 runs (64 to 216 atoms): 23 to 673 s each on 32 vCPUs (AMD EPYC, Intel Xeon).", "r²SCAN force constants of the host in VASP, 2 runs (216 atoms): 1,426 to 1,640 s each on 32 vCPUs (AMD EPYC).", "the choice of shaken supercells: 2 s on 4 vCPUs (Intel Xeon).", "r²SCAN forces in a shaken supercell of the host in VASP, 36 runs (16 to 32 atoms): 44 to 158 s each on 16 vCPUs (AMD EPYC, Intel Xeon).", "PBEsol relaxation of the host in VASP (2 atoms): 39 s on 16 vCPUs (AMD EPYC).", "PBEsol Born charges of the host in VASP (2 atoms): 112 s on 32 vCPUs (AMD EPYC).", "the fit of the host's anharmonic force constants, 2 runs: 4 s each on 16 vCPUs (AMD EPYC).", "three-phonon and isotope scattering in phono3py, 3 runs: 495 to 526 s each on 16 vCPUs (AMD EPYC, Intel Xeon).", "four-phonon scattering in FourPhonon, 12 runs: 18 to 28 s each on 16 vCPUs (AMD EPYC, Intel Xeon).", "three-phonon scattering near Γ, on finer meshes, in phono3py, 9 runs: 86 to 208 s each on 16 vCPUs (AMD EPYC, Intel Xeon).", "the pure crystal's Boltzmann equation in phono3py, 3 runs: 136 to 177 s each on 16 vCPUs (AMD EPYC, Intel Xeon).", "HSE06 single point of the host's supercell in VASP, 20 runs (64 atoms): 35 to 90 s each on 32 vCPUs (AMD EPYC, Intel Xeon).", "r²SCAN relaxation of the host, with the hybrid's change in its forces and stress added, in VASP, 2 runs (2 atoms): 30 to 59 s each on 16 vCPUs (AMD EPYC, Intel Xeon).", "HSE06 force constants of the host in VASP, 2 runs (64 atoms): 255 to 349 s each on 32 vCPUs (AMD EPYC, Intel Xeon).", "r²SCAN force constants of the host in VASP, 2 runs (64 atoms): 163 to 220 s each on 16 vCPUs (AMD EPYC).", "PBEsol single point of the host's supercell in VASP, 3 runs (64 atoms): 15 to 21 s each on 32 vCPUs (AMD EPYC, Intel Xeon).", "PBEsol force constants of the host in VASP, 2 runs (64 atoms): 77 to 109 s each on 16 vCPUs (AMD EPYC, Intel Xeon).", "PBEsol forces in a shaken supercell of the host in VASP, 36 runs (16 to 32 atoms): 18 to 98 s each on 16 vCPUs (AMD EPYC, Intel Xeon)."]}